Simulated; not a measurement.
{"formula": "Eu2RhIrSn4", "space_group": "Amm2", "property": "relaxed structure and formation energy", "method": {"name": "r²SCAN", "program": "dft", "known_error": "On alloys and other crystals with few anions or none in our tests, it missed measured formation enthalpies by 0.05 eV per atom and volumes by 1.5% on average. Its competing phases and elements may have used any of our builds. Put on one zero, their energies agreed within 0.13 meV per atom in nine of ten, but about one magnetic run in fifty ended in another state."}, "notes": ["A learned potential took the relaxation's first steps, and DFT finished it. No distortion of lower symmetry was looked for, except any that an order of spins or orbitals brings, so the crystal may be unstable against one.", "The values with spin–orbit coupling rest on a further run, with no atom moved and the spins started along c. All the others leave it out.", "The hull is built from a list of measured and predicted phases of these elements, in the same method. Most of those were relaxed by a learned potential and then loosely by DFT, which in a few left the potential's cell as it was.", "In our tests the cohesive energies of 22 transition metals missed by 0.4 eV per atom on average, and a compound carries its elements' errors in proportion.", "The states at the Fermi level are averaged over about 0.1 eV.", "A label such as Eu1 counts that element's sites, in the structure's order.", "Our list of phases has no other structure of this formula, so none was compared.", "So a metal's formation energy can be about 0.1 eV too high for each Sn atom, as our fit to measured intermetallics also finds, with a wide scatter. That changes its energy above the hull only where elemental Sn is a competing phase.", "r²SCAN can choose the wrong magnetic order in a metal."], "caution": "Some of these results are doubtful; see the notes after them.", "structure": {"cell": {"a": 7.489, "b": 4.392, "c": 11.275}, "sites": [["Eu", "2a", 0, 0, 0], ["Eu", "2b", 0.5, 0, 0.1279], ["Rh", "2a", 0, 0, 0.2742], ["Ir", "2b", 0.5, 0, 0.8527], ["Sn", "4c", 0.201, 0, 0.7118], ["Sn", "4c", 0.2973, 0, 0.4131]], "relaxed_in": "r²SCAN", "before_relaxation": {"source": "a calculated one from the Open Quantum Materials Database", "space_group": "Amm2", "cell": {"a": 7.557, "b": 4.416, "c": 11.09}, "sites": [["Eu", "2a", 0, 0, 0], ["Eu", "2b", 0.5, 0, 0.1344], ["Rh", "2a", 0, 0, 0.276], ["Ir", "2b", 0.5, 0, 0.8563], ["Sn", "4c", 0.2019, 0, 0.7117], ["Sn", "4c", 0.2967, 0, 0.4193]]}}, "values": {"formation_energy_eV_per_atom": -0.688, "energy_above_hull_meV_per_atom": 2, "cohesive_energy_eV_per_atom": 4.43, "band_gap_eV": 0.0, "states_at_fermi_level_per_eV_per_atom": 0.57, "unenhanced_sommerfeld_coefficient_mJ_per_K2_per_mol_of_atoms": 1.34, "density_g_per_cm3": 9.62, "volume_Å3_per_atom": 23.18, "magnetic_order": "ferromagnetic", "kind_of_order_is_decided_in_this_method": false, "net_moment_μB_per_formula_unit": 13.86, "formation_energy_with_spin_orbit_eV_per_atom": -0.687, "band_gap_with_spin_orbit_eV": 0.0, "states_at_fermi_level_with_spin_orbit_per_eV_per_atom": 0.77, "dimensions_of_bonding": 3, "is_polar": true, "nearest_neighbours_Å": {"Rh–Sn": 2.72, "Ir–Sn": 2.75, "Eu–Rh": 3.09, "Eu–Ir": 3.1}, "neighbours": {"Eu1": "3 Rh (1 at 3.09 and 2 at 3.36 Å), 10 Sn (4 at 3.28 and 6 at 3.58 Å) and 2 Eu at 4.01 Å", "Eu2": "3 Ir (1 at 3.10 and 2 at 3.35 Å), 10 Sn (4 at 3.28, 2 at 3.56 and 4 at 3.61 Å) and 2 Eu at 4.01 Å", "Rh": "6 Sn (2 at 2.72 and 4 at 2.75 Å) and 3 Eu (1 at 3.09 and 2 at 3.36 Å)", "Ir": "6 Sn at 2.75 Å and 3 Eu (1 at 3.10 and 2 at 3.35 Å)", "Sn1": "1 Ir at 2.75 Å, 2 Rh at 2.75 Å, 4 Sn (1 at 3.01, 2 at 3.24 and 1 at 3.44 Å) and 5 Eu (2 at 3.28 and 3 at 3.58 Å)", "Sn2": "1 Rh at 2.72 Å, 2 Ir at 2.75 Å, 4 Sn (1 at 3.04, 2 at 3.24 and 1 at 3.44 Å) and 5 Eu (2 at 3.28, 1 at 3.56 and 2 at 3.61 Å)"}, "lowest_mixture_of_other_formulas": [{"formula": "EuIrSn2", "space_group": "Cmcm", "share_of_atoms": 0.5, "formation_energy_eV_per_atom": -0.655, "structure_is_from": "the Materials Project"}, {"formula": "EuRhSn2", "space_group": "Cmcm", "share_of_atoms": 0.5, "formation_energy_eV_per_atom": -0.726, "structure_is_by_analogy": true}], "energy_above_that_mixture_meV_per_atom": 2}, "notes_on_the_results": {"notes": ["The formation energy is relative to distorted bcc Eu (antiferromagnetic in r²SCAN), fcc Rh, fcc Ir and grey Sn.", "The magnetic order is undecided, since the lowest states are too close to rank with confidence.", "Spin–orbit coupling's change in the states at the Fermi level is so large that it may come from a sharp peak in the density of states, and is then unreliable."]}, "run_times": {"relaxation_and_ground_state": ["The learned potential PET-OMat, first guess at the structure, which DFT may not use (8 atoms): 11 s on 4 vCPUs (AMD EPYC).", "r²SCAN single point, 3 runs (8 atoms, spin-polarised): from 9 s (48 k-points) to 17 s (192 k-points, light settings) on 4 vCPUs (AMD EPYC), summing to 41 s.", "r²SCAN single point, 14 runs (spin-polarised): from 24 s (16 atoms, 96 k-points, light settings) to 1.8 min (16 atoms, 288 k-points) on 16 vCPUs, summing to 12 min.", "r²SCAN relaxation, 2 runs (spin-polarised): 37 s (8 atoms, 240 k-points, 6 steps) and 5.4 min (16 atoms, 288 k-points, 5 steps) on 16 vCPUs (Intel Xeon).", "r²SCAN single point with band energies (8 atoms, 576 k-points, bands at 217 k-points, spin-polarised): 51 s on 16 vCPUs (Intel Xeon).", "r²SCAN single point with density of states (8 atoms, 108 k-points, 864-point k-mesh for the density of states, spin-polarised): 29 s on 16 vCPUs (Intel Xeon).", "r²SCAN+SOC single point with density of states (8 atoms, 108 k-points, 864-point k-mesh for the density of states): 44 s on 16 vCPUs (Intel Xeon).", "Together these used 5.4 vCPU-hours."]}}